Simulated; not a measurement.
{"formula": "La7SbSe5", "space_group": "Cmcm", "property": "Bader charges", "method": {"name": "r²SCAN+rVV10, with Bader's analysis of the density", "program": "our DFT code", "known_error": "In our tests on over 100 crystals, our DFT code's and VASP's mean charges of an element differed by 0.01 e in the median, and by about 0.3 e at most, in perchlorates, where our DFT code's match a calculation with all the electrons."}, "notes": ["Sites are numbered by element in the order of the structure's list, and are given only where an element's atoms differ by 0.05 e or more.", "A Bader charge is not an oxidation state: in a salt it's usually smaller, and in an alloy it also counts how the atoms share the space.", "Our own script averages the atoms' charges, and gives any maximum of the density on a bond between two like atoms of a non-metal or metalloid to those atoms.", "Electrons between the atoms, as in an electride, count as an atom's unless the density has a maximum there.", "The values leave out spin–orbit coupling."], "caution": "The crystal's structure or ground state is in some doubt; see the notes after the results.", "values": {"mean_charges_e": {"La": 1.37, "Sb": -1.92, "Se": -1.54}, "charges_of_unlike_sites_e": {"La1": 1.21, "La2": 1.44, "La3": 1.19, "La4": 1.58, "Se1": -1.47, "Se2": -1.55, "Se3": -1.56}, "mean_basin_volumes_Å3": {"La": 25.8, "Sb": 44.8, "Se": 32.6}}, "structure": {"cell": {"a": 4.32, "b": 14.187, "c": 25.37}, "sites": [["La", "4c", 0, 0.4714, 0.25], ["La", "8f", 0, 0.0948, 0.614], ["La", "8f", 0, 0.1836, 0.1773], ["La", "8f", 0, 0.3629, 0.5363], ["Sb", "4c", 0, 0.8061, 0.25], ["Se", "4a", 0, 0, 0], ["Se", "8f", 0, 0.2743, 0.0713], ["Se", "8f", 0, 0.4533, 0.6417]], "relaxed_in": "r²SCAN+rVV10", "starting_structure": "a calculated one from the Alexandria database"}, "ground_state": {"method": "r²SCAN+rVV10", "program": "our DFT code", "energy_above_hull_meV_per_atom": 41, "magnetic_order": "none"}, "notes_on_the_results": {"notes": ["The remaining notes are on the crystal's structure and ground state.", "No moments are counted, by the atomic spheres and the net moment, but the run that gives the ground state's energy is spin-polarised, which the real crystal may not be. Its spin density's absolute value adds up to 0.08 μB per atom. Other results here may be for a state without spin."]}, "run_times": {"this_property": ["Our DFT code, r²SCAN+rVV10 single point with Bader charges, 2 runs (26 atoms, 160 k-points, spin-polarised): 8.0 to 11 min each on 16 vCPUs (Intel Xeon)."]}}